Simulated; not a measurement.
{"series": "Loss of OAc from M(OAc)3 as a radical, in the gas", "what_changes": "the central atom, M", "about": "These values are gathered from the members' own records, and the series may have further members that aren't given here. A pair of members is compared in the methods that have both. The methods disagree on it if two put it in opposite orders, each by more than any stated margin, and it's otherwise too close to tell if one is within that margin. Signs are counted likewise. A percentage is null where the mean size is within the margin. Agreement between methods doesn't show that they're right.", "quantities": [{"quantity": "the reaction's enthalpy at 298 K, in kJ/mol", "methods_and_checks": [{"for": ["Sc(OAc)3", "Y(OAc)3", "La(OAc)3", "Cr(OAc)3", "Fe(OAc)3", "Ru(OAc)3", "Co(OAc)3", "Rh(OAc)3", "Ir(OAc)3"], "about": "Single points, in Gaussian bases, on PBE0-D3(BJ) structures, with shared vibrational and spin–orbit terms. CCSD(T) is in a triple-zeta basis, with MP2's correction to quadruple zeta. A member may never have been made. The check that follows covers only the members that are marked as within it. On 30 measured transition metals' bond enthalpies (nearly all to F, Cl or methyl, and none of them to Zr or Hf), ωB97M-V is off by a mean of 18 kJ/mol (4.8%), and passes the marks that were set beforehand."}, {"for": ["Al(OAc)3", "Ga(OAc)3", "In(OAc)3"], "about": "Single points, in Gaussian bases, on PBE0-D3(BJ) structures, with shared vibrational and spin–orbit terms. CCSD(T) is in a triple-zeta basis, with MP2's correction to quadruple zeta. A member may never have been made. The check that follows covers only the members that are marked as within it. On 36 measured main-group bond enthalpies (nearly all to H, halogens or alkyls, and none of them to Ga or In), ωB97M-V is off by a mean of 10 kJ/mol (3.1%), and passes the marks that were set beforehand."}], "members": [{"member": "Sc(OAc)3", "note": "The DFT code warned of OAc in CCSD(T) (other roots, reference not lowest), so that method's value is less sure.", "ωB97M-V": 561.9, "PBE0-D3(BJ)": 534.8, "r²SCAN-D4": 528.2, "ωB97M(2)": 568.1, "CCSD(T)": 586.8}, {"member": "Y(OAc)3", "note": "The DFT code warned of OAc in CCSD(T) (other roots, reference not lowest), so that method's value is less sure.", "ωB97M-V": 606.7, "PBE0-D3(BJ)": 568.7, "r²SCAN-D4": 552.6, "ωB97M(2)": 596.8, "CCSD(T)": 605.3}, {"member": "La(OAc)3", "note": "The DFT code warned of OAc in CCSD(T) (other roots, reference not lowest), so that method's value is less sure.", "ωB97M-V": 593.4, "PBE0-D3(BJ)": 555.8, "r²SCAN-D4": 538.4, "ωB97M(2)": 581.7, "CCSD(T)": 584.6}, {"member": "Cr(OAc)3", "note": "The DFT code warned of OAc in CCSD(T) (other roots, reference not lowest), so that method's value is less sure.", "ωB97M-V": 351.4, "PBE0-D3(BJ)": 325.7, "r²SCAN-D4": 358.3, "ωB97M(2)": 361.5, "CCSD(T)": 362.4}, {"member": "Fe(OAc)3", "note": "ωB97M-V's reaction energy is 40 kJ/mol below CCSD(T)'s 328 (both electronic), so the main value is unsure. The DFT code warned of Fe(OAc)2 in CCSD(T) (other roots), so that method's value is less sure. The DFT code warned of OAc in CCSD(T) (other roots, reference not lowest), so that method's value is less sure.", "ωB97M-V": 276.6, "PBE0-D3(BJ)": 267.9, "r²SCAN-D4": 305.3, "ωB97M(2)": 279.3, "CCSD(T)": 316.8}, {"member": "Ru(OAc)3", "ωB97M-V": 331.1, "PBE0-D3(BJ)": 308.4, "r²SCAN-D4": 321.0, "ωB97M(2)": 345.9}, {"member": "Co(OAc)3", "note": "The DFT code warned of Co(OAc)2 in CCSD(T) (reference not lowest), so that method's value is less sure. The DFT code warned of OAc in CCSD(T) (other roots, reference not lowest), so that method's value is less sure.", "ωB97M-V": 220.9, "PBE0-D3(BJ)": 188.6, "r²SCAN-D4": 262.5, "ωB97M(2)": 288.3, "CCSD(T)": 235.0}, {"member": "Rh(OAc)3", "note": "The DFT code warned of Rh(OAc)2 in r²SCAN-D4 (unstable start), so that method's value is less sure. The DFT code warned of OAc in CCSD(T) (other roots, reference not lowest), so that method's value is less sure.", "ωB97M-V": 297.1, "PBE0-D3(BJ)": 281.8, "r²SCAN-D4": 301.3, "ωB97M(2)": 318.3, "CCSD(T)": 313.3}, {"member": "Ir(OAc)3", "note": "The DFT code warned of Ir(OAc)2 in CCSD(T) (reference not lowest), so that method's value is less sure. The DFT code warned of OAc in CCSD(T) (other roots, reference not lowest), so that method's value is less sure.", "ωB97M-V": 329.3, "PBE0-D3(BJ)": 309.5, "r²SCAN-D4": 307.7, "ωB97M(2)": 339.8, "CCSD(T)": 330.7}, {"member": "Al(OAc)3", "note": "The DFT code warned of OAc in CCSD(T) (other roots, reference not lowest), so that method's value is less sure.", "ωB97M-V": 603.8, "PBE0-D3(BJ)": 553.9, "r²SCAN-D4": 544.4, "ωB97M(2)": 585.4, "CCSD(T)": 588.9}, {"member": "Ga(OAc)3", "note": "The DFT code warned of OAc in CCSD(T) (other roots, reference not lowest), so that method's value is less sure.", "ωB97M-V": 453.7, "PBE0-D3(BJ)": 424.1, "r²SCAN-D4": 412.6, "ωB97M(2)": 454.4, "CCSD(T)": 461.8}, {"member": "In(OAc)3", "note": "The DFT code warned of OAc in CCSD(T) (other roots, reference not lowest), so that method's value is less sure.", "ωB97M-V": 412.1, "PBE0-D3(BJ)": 379.6, "r²SCAN-D4": 367.8, "ωB97M(2)": 410.8, "CCSD(T)": 412.0}], "agreement": {"margin": 4.0, "all methods": {"on_each_member's_sign": {"agree": 12, "disagree": 0}, "on_each_pair's_order": {"agree": 58, "disagree": 1, "too_close_to_tell": 7}}, "PBE0-D3(BJ) against ωB97M-V": {"on_each_member's_sign": {"agree": 12, "disagree": 0}, "on_each_pair's_order": {"agree": 63, "disagree": 0, "too_close_to_tell": 3}, "mean_difference": -28.3, "mean_absolute_difference_as_percent_of_the_mean_size": 6.7, "mean_absolute_difference_in_changes_between_members_as_percent_of_their_mean_size": 7.9}, "r²SCAN-D4 against ωB97M-V": {"on_each_member's_sign": {"agree": 12, "disagree": 0}, "on_each_pair's_order": {"agree": 62, "disagree": 0, "too_close_to_tell": 4}, "mean_difference": -19.8, "mean_absolute_difference_as_percent_of_the_mean_size": 8.0, "mean_absolute_difference_in_changes_between_members_as_percent_of_their_mean_size": 24.3}, "ωB97M(2) against ωB97M-V": {"on_each_member's_sign": {"agree": 12, "disagree": 0}, "on_each_pair's_order": {"agree": 62, "disagree": 1, "too_close_to_tell": 3}, "mean_difference": 7.69, "mean_absolute_difference_as_percent_of_the_mean_size": 3.5, "mean_absolute_difference_in_changes_between_members_as_percent_of_their_mean_size": 13.9}, "CCSD(T) against ωB97M-V": {"on_each_member's_sign": {"agree": 11, "disagree": 0}, "on_each_pair's_order": {"agree": 51, "disagree": 0, "too_close_to_tell": 4}, "mean_difference": 8.25, "mean_absolute_difference_as_percent_of_the_mean_size": 3.0, "mean_absolute_difference_in_changes_between_members_as_percent_of_their_mean_size": 10.7}}}]}